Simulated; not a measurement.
{"formula": "LiCoRuF6", "space_group": "P-31c", "property": "Bader charges", "method": {"name": "r²SCAN+U (U = 2.3 eV on Co), with Bader's analysis of the density", "program": "our DFT code", "known_error": "In our tests on over 100 crystals, our DFT code's and VASP's mean charges of an element differed by 0.01 e in the median, and by about 0.3 e at most, in perchlorates, where our DFT code's match a calculation with all the electrons."}, "notes": ["A Bader charge is not an oxidation state: in a salt it's usually smaller, and in an alloy it also counts how the atoms share the space.", "Our own script averages the atoms' charges, and gives any maximum of the density on a bond between two like atoms of a non-metal or metalloid to those atoms.", "The remaining notes are on the crystal's structure and ground state.", "r²SCAN+U can choose the wrong magnetic order, or give one to a crystal that really has none."], "caution": "The crystal's structure or ground state is in some doubt; see the notes after the results.", "values": {"mean_charges_e": {"Li": 0.92, "Co": 1.56, "Ru": 1.84, "F": -0.72}, "mean_basin_volumes_Å3": {"Li": 2.8, "Co": 9.0, "Ru": 12.2, "F": 12.3}}, "structure": {"cell": {"a": 5.064, "c": 8.819}, "sites": [["Li", "2c", "1/3", "2/3", 0.25], ["Co", "2d", "2/3", "1/3", 0.25], ["Ru", "2b", 0, 0, 0], ["F", "12i", 0.0062, 0.3324, 0.1277]], "relaxed_in": "r²SCAN+U (U = 2.3 eV on Co)", "starting_structure": "a calculated one from the Alexandria database"}, "ground_state": {"method": "r²SCAN+U", "program": "our DFT code", "energy_above_hull_meV_per_atom": 34, "magnetic_order": "ferromagnetic", "kind_of_order_is_decided_in_this_method": false}, "notes_on_the_results": {"notes": ["The remaining notes are on the crystal's structure and ground state.", "The magnetic order is undecided, since the lowest states are too close to rank with confidence.", "The crystal has moments on Ru, which has no U, and in our tests on such compounds the gap in r²SCAN+U was typically a third of HSE06's.", "The ground state leaves out spin–orbit coupling, which is strong on Ru, and can change or remove the moments, and with them the order and any gap."]}, "run_times": {"this_property": ["Our DFT code, r²SCAN+U single point with Bader charges (18 atoms, 294 k-points, spin-polarised): 13 s on 16 vCPUs (AMD EPYC)."]}}